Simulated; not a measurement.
{"formula": "GaTaO4", "space_group": "Pnc2", "property": "lattice thermal conductivity", "of": {"temperature_K": 600}, "method": {"name": "the phonons' Boltzmann equation with three-phonon, four-phonon and isotope scattering, and wave-like tunnelling between branches, on forces from r²SCAN", "program": "The DFT code, phono3py 4.13 and FourPhonon 1.3, with our own scripts for the force constants", "known_error": "In our test of r²SCAN near 300 K on 7 crystals with such strongly damped phonons, it was typically a factor of 1.4 from the measured value, and mostly too low."}, "notes": ["The crystal is taken as perfectly ordered, and any mixing of its elements on one kind of site, as in a solid solution, would usually lower the conductivity, and greatly if their masses differ widely.", "The conductivity is a mean over directions, for the perfect lattice as it is at 0 K, whether or not that survives to this temperature.", "The force constants were fitted to the forces in 118 randomly displaced supercells, with Born charges found by perturbation theory with r²SCAN.", "The strongest bonds set the cubic forces' share, which says little of a loosely held atom.", "The carriers' medians are weighted by the heat that each mode carries, and that of the free path needn't be the product of the other two. These medians follow whichever modes still carry the heat, so more scattering can raise them.", "Branches are counted from the lowest at each wavevector.", "The phonons' mesh has 729 wavevectors, and a listed mode's share of the heat is that of all its equivalent wavevectors together. The modes nearest Γ also stand for the longer waves that the mesh misses, so their shares, and those of the lowest frequencies, depend on the mesh.", "Tunnelling between branches is in the conductivity, and is left out of the shares of the heat and of the medians.", "Wavevectors q are in the reciprocal axes of the conventional cell.", "The values leave out spin–orbit coupling.", "The remaining notes are on the crystal's structure and ground state.", "In a wide-gap oxide of Ti, V, Nb, Ta, Mo or W, the gap in r²SCAN is typically 0 to 15% below the measured edge of absorption, by our tests."], "caution": "Some of these results are doubtful; see the notes after them.", "values": {"conductivity_W_per_m_K": 3.6, "conductivity_by_axis_W_per_m_K": {"a": 4.0, "b": 3.9, "c": 2.8}, "isotopically_pure_conductivity_W_per_m_K": 3.6, "conductivity_in_100_nm_grains_W_per_m_K": 2.9, "conductivity_by_axis_within_one_100_nm_grain_W_per_m_K": {"a": 3.3, "b": 3.1, "c": 2.3}, "frequency_below_which_heat_is_carried_in_100_nm_grains_cm-1": {"50%": 86, "90%": 376}, "percent_of_heat_by_the_lowest_three_branches_in_100_nm_grains": 62, "lattice_thermal_diffusivity_mm2_per_s": 1.0, "isochoric_heat_capacity_MJ_per_m3_K": 3.57, "heat_carriers": {"median_free_path_nm": 14, "median_speed_km_per_s": 2.9, "median_lifetime_ps": 4.1, "percent_of_heat_capacity_that_carries_half_the_heat": 0.6}, "frequency_below_which_heat_is_carried_cm-1": {"50%": 71, "90%": 324}, "percent_of_heat_by_frequency_cm-1": {"0 to 50": 30, "50 to 100": 36, "100 to 150": 12, "150 to 200": 6, "200 to 250": 2, "250 to 300": 3, "300 to 350": 3, "350 to 400": 2, "400 to 450": 1, "450 to 500": 1, "over 500": 5}, "percent_of_heat_by_branch": {"1": 16, "2": 25, "3": 29, "4": 3, "5": 4, "6": 2, "7 to 36": 21}, "modes_that_carry_the_most_heat": [{"branch": 3, "at": "q = (0, 1/9, 0)", "equivalent_wavevectors": 2, "frequency_cm-1": 52, "speed_km_per_s": 6.4, "lifetime_ps": 25, "percent_of_heat": 6.5}, {"branch": 3, "at": "q = (1/9, 0, 0)", "equivalent_wavevectors": 2, "frequency_cm-1": 49, "speed_km_per_s": 6.2, "lifetime_ps": 17, "percent_of_heat": 4.0}, {"branch": 3, "at": "q = (0, 0, 1/9)", "equivalent_wavevectors": 2, "frequency_cm-1": 41, "speed_km_per_s": 6.0, "lifetime_ps": 18, "percent_of_heat": 3.3}, {"branch": 3, "at": "q = (1/9, 1/9, 0)", "equivalent_wavevectors": 4, "frequency_cm-1": 72, "speed_km_per_s": 6.1, "lifetime_ps": 7.0, "percent_of_heat": 2.7}, {"branch": 2, "at": "q = (1/9, 0, 1/9)", "equivalent_wavevectors": 4, "frequency_cm-1": 35, "speed_km_per_s": 3.4, "lifetime_ps": 24, "percent_of_heat": 2.7}, {"branch": 2, "at": "q = (1/9, 0, 0)", "equivalent_wavevectors": 2, "frequency_cm-1": 27, "speed_km_per_s": 3.5, "lifetime_ps": 34, "percent_of_heat": 2.5}, {"branch": 1, "at": "q = (0, 1/9, 1/9)", "equivalent_wavevectors": 4, "frequency_cm-1": 31, "speed_km_per_s": 2.8, "lifetime_ps": 26, "percent_of_heat": 2.1}, {"branch": 2, "at": "q = (0, 1/9, 0)", "equivalent_wavevectors": 2, "frequency_cm-1": 29, "speed_km_per_s": 3.5, "lifetime_ps": 26, "percent_of_heat": 2.1}], "heat_capacity_weighted_anharmonic_linewidth_percent_of_frequency": 5.6, "cubic_forces_at_classical_thermal_displacements_percent_of_harmonic": 18, "four_phonon_percent_of_heat_carrying_phonons_scattering": 9, "tunnelling_percent_of_conductivity": 22}, "structure": {"cell": {"a": 4.935, "b": 4.637, "c": 5.575}, "sites": [["Ga", "2a", 0, 0, 0], ["Ta", "2b", 0.5, 0, 0.3548], ["O", "4c", 0.1776, 0.2294, 0.2796], ["O", "4c", 0.3289, 0.7246, 0.5561]], "relaxed_in": "r²SCAN", "starting_structure": "a calculated one from the Materials Project"}, "ground_state": {"method": "r²SCAN", "program": "dft", "energy_above_hull_meV_per_atom": 27, "magnetic_order": "none"}, "notes_on_the_results": {"notes": ["The conductivity would be 8% higher without four-phonon scattering, and unchanged in the relaxation-time approximation.", "Our own correction for the longest sound waves, which phono3py's mesh samples poorly, gives 13% of the conductivity.", "The grains' walls are taken to scatter every phonon. The conductivity in grains includes 0.77 W/(m K) of tunnelling, which was calculated again with the walls' scattering added to the modes' widths. The values by axis within one grain include tunnelling.", "Tunnelling isn't calculated again for the mean values without four-phonon scattering and with one isotope of each element, but is held at 0.77 W/(m K).", "By the fitted force constants, the lowest optical mode at Γ is 117 cm⁻¹, moving the atoms mostly along b, with 51% of its kinetic energy on Ta and 41% on Ga; and the lowest mode of the waves that double the cell, at q = (0, 0, 1/2), is 68 cm⁻¹, with 62% of its kinetic energy on Ta, 26% on Ga and 13% on O. A mode can be low because its atoms are heavy, so these shares needn't show which atom is held most loosely.", "At 600 K its phonons are strongly damped. Heat then also shifts their frequencies, which is left out, and can change the value by a third or more.", "A separate calculation of its harmonic spectrum, by frozen waves, found no imaginary mode at its own wavevectors.", "The remaining notes are on the crystal's structure and ground state.", "The crystal lies 27 meV per atom above another structure of this formula, one built by analogy with a form of InTaO₄, in space group P2/c."]}, "run_times": {"this_property": ["Drawing of randomly displaced supercells: 2 s on 4 vCPUs (Intel Xeon).", "r²SCAN single point, 86 runs: from 6 s (36 atoms, 2×2×2 k-mesh) to 54 s (36 atoms, 12 k-points) on 4 vCPUs, summing to 22 min.", "r²SCAN single point, 36 runs: from 6 s (48 atoms, 12 k-points) to 29 s (60 atoms, 9 k-points) on 16 vCPUs, summing to 5.9 min.", "r²SCAN DFPT permittivity and Born charges with their ground state (12 atoms, 72 k-points, further k-points of its own for the field's response): 13 s on 4 vCPUs (Intel Xeon 6975P-C).", "phono3py and FourPhonon, phonon Boltzmann transport with three-phonon scattering and randomly sampled four-phonon processes, after a fit of force constants to given forces (12 atoms, 729 three-phonon q-points): 4.8 min on 16 vCPUs (AMD EPYC).", "Together these used 4.3 vCPU-hours."]}}